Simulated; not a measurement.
{"formula": "Rb2MoO2F4", "space_group": "Cmc2_1", "property": "band gap", "method": {"name": "HSE06, without phonons or spin–orbit coupling, but for the values that name the coupling", "program": "dft"}, "notes": ["HSE06's band edges were sought on its k-mesh, at points where the ground state's bands lie at or near their edges, and where its own levels pointed to a narrower gap. So a place that symmetry doesn't fix is usually taken from those bands, and is only rough.", "Coordinates of k are in the reciprocal axes of the conventional cell."], "structure": {"cell": {"a": 5.978, "b": 14.144, "c": 7.096}, "sites": [["Rb", "4a", 0, 0.0472, 0], ["Rb", "4a", 0, 0.2743, 0.4922], ["Mo", "4a", 0, 0.3839, 0.9791], ["O", "8b", 0.2243, 0.3801, 0.8273], ["F", "4a", 0, 0.2478, 0.024], ["F", "4a", 0, 0.4832, 0.5207], ["F", "8b", 0.2218, 0.3809, 0.1999]], "relaxed_in": "r²SCAN", "starting_structure": "a calculated one from the Materials Project"}, "values": {"band_gap_eV": 5.26, "gap_type": "direct", "valence_top_at": "near k = (0, 0.71, 0.31)", "conduction_bottom_at": "near k = (0, 0.71, 0.31)", "least_direct_gap_eV": 5.26, "band_gap_with_spin_orbit_eV": 5.25}, "ground_state": {"method": "r²SCAN", "program": "dft", "energy_above_hull_meV_per_atom": 0, "band_gap_eV": 4.01, "magnetic_order": "none"}, "notes_on_the_results": {"notes": ["The valence bands are as high at the zone-boundary point k = (0, 0, 0.5), to within 0.01 eV.", "The conduction bands are as low at the zone-boundary point k = (0, 1, 0.5), to within 0.01 eV.", "The gap with spin–orbit coupling is HSE06's, less the 0.01 eV that the coupling takes from the gap in r²SCAN on this structure."], "on_the_method": {"known_error": "In our tests on 35 oxides of early transition metals to which it gave over 4 eV, HSE06's gap was always wider than the measured one, mostly an edge of absorption, by 1.0 eV on average."}}, "run_times": {"this_property": ["HSE06 single point with band energies (18 atoms, 36 k-points, bands at 6 k-points): 35 s on 16 vCPUs (AMD EPYC).", "r²SCAN+SOC single point with band energies (18 atoms, 36 k-points, with a search for the band edges over many further k-points): 72 s on 16 vCPUs (Intel Xeon).", "Together these used 29 vCPU-minutes.", "Of these, the runs added for a study of the band edges with spin–orbit coupling (methods run: r²SCAN+SOC) used 19 vCPU-minutes.", "A calculation may also rest on runs that weren't added for it."]}}